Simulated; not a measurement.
{"formula": "Ni4AgIn", "space_group": "F-43m", "property": "relaxed structure and formation energy", "method": {"name": "r²SCAN", "program": "dft", "known_error": "On magnetic metals in our tests, it missed measured formation enthalpies by 0.08 eV per atom and volumes by 2% on average. Its competing phases and elements may have used any of our builds. Put on one zero, their energies agreed within 0.13 meV per atom in nine of ten, but about one magnetic run in fifty ended in another state."}, "notes": ["A learned potential took the relaxation's first steps, and DFT finished it. No distortion of lower symmetry was looked for, except any that an order of spins or orbitals brings, so the crystal may be unstable against one.", "The hull is built from a list of measured and predicted phases of these elements, in the same method. Most of those were relaxed by a learned potential and then loosely by DFT, which in a few left the potential's cell as it was.", "In our tests the cohesive energies of 22 transition metals missed by 0.4 eV per atom on average, and a compound carries its elements' errors in proportion.", "The states at the Fermi level are averaged over about 0.1 eV.", "The formation energy is relative to ferromagnetic fcc Ni, fcc Ag and tetragonal In.", "Our list of phases has no other structure of this formula, so none was compared."], "caution": "Some of these results are doubtful; see the notes after them.", "structure": {"cell": {"a": 6.801}, "sites": [["Ni", "16e", 0.6251, 0.6251, 0.6251], ["Ag", "4a", 0, 0, 0], ["In", "4c", 0.25, 0.25, 0.25]], "relaxed_in": "r²SCAN", "before_relaxation": {"source": "a calculated one from the Alexandria database", "space_group": "F-43m", "cell": {"a": 6.884}, "sites": [["Ni", "16e", 0.6251, 0.6251, 0.6251], ["Ag", "4a", 0, 0, 0], ["In", "4c", 0.25, 0.25, 0.25]]}}, "values": {"formation_energy_eV_per_atom": 0.054, "energy_above_hull_meV_per_atom": 128, "cohesive_energy_eV_per_atom": 3.93, "band_gap_eV": 0.0, "states_at_fermi_level_per_eV_per_atom": 0.82, "unenhanced_sommerfeld_coefficient_mJ_per_K2_per_mol_of_atoms": 1.93, "density_g_per_cm3": 9.66, "volume_Å3_per_atom": 13.11, "magnetic_order": "ferromagnetic", "kind_of_order_is_decided_in_this_method": false, "net_moment_μB_per_formula_unit": 1.64, "dimensions_of_bonding": 3, "is_polar": false, "nearest_neighbours_Å": {"Ni–Ni": 2.4, "Ni–Ag": 2.82, "Ni–In": 2.82}, "neighbours": {"Ni": "6 Ni (3 at 2.40 and 3 at 2.41 Å), 3 Ag at 2.82 Å and 3 In at 2.82 Å [icosahedron]", "Ag": "12 Ni at 2.82 Å and 4 In at 2.94 Å", "In": "12 Ni at 2.82 Å and 4 Ag at 2.94 Å"}, "lowest_mixture_of_other_formulas": [{"formula": "Ni", "share_of_atoms": 0.5}, {"formula": "NiIn", "space_group": "P6/mmm", "share_of_atoms": 0.333, "formation_energy_eV_per_atom": -0.222, "structure_is_from": "the Materials Project"}, {"formula": "Ag", "share_of_atoms": 0.167}], "energy_above_that_mixture_meV_per_atom": 128}, "notes_on_the_results": {"notes": ["The magnetic order is undecided, since the lowest states are too close to rank with confidence. DFT often gives a metal weak moments that the real one lacks, so this one's may not be real."]}, "run_times": {"relaxation_and_ground_state": ["The learned potential PET-OMat, first guess at the structure, which DFT may not use (6 atoms): 6 s on 4 vCPUs (AMD EPYC).", "r²SCAN single point, 10 runs: from 8 s (6 atoms, 5×5×5 k-mesh, spin-polarised) to 59 s (12 atoms, 216 k-points, spin-polarised, light settings) on 4 vCPUs (Intel Xeon), summing to 3.1 min.", "r²SCAN relaxation, 2 runs (6 atoms, 5 steps): 12 s (10×10×10 k-mesh) and 23 s (8×8×8 k-mesh, spin-polarised) on 4 vCPUs (Intel Xeon).", "r²SCAN single point, 4 runs (spin-polarised, light settings): from 60 s (12 atoms, 216 k-points) to 82 s (6 atoms, 432 k-points) on 4 vCPUs (Intel Xeon), summing to 4.7 min.", "r²SCAN single point with band energies (6 atoms, 10×10×10 k-mesh, bands at 108 k-points, spin-polarised): 34 s on 4 vCPUs (Intel Xeon).", "Together these used 36 vCPU-minutes."]}}